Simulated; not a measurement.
{"formula": "VO2", "space_group": "P-1", "property": "orbital make-up of the electronic states", "method": {"name": "r²SCAN+U (U = 1 eV on V), with Löwdin's projections of the states", "program": "our DFT code", "known_error": "In our tests on eleven compounds of Cr to Ni, VASP's U, which acts on other orbitals than our DFT code's, gave the d states 1 to 9 points more of the valence edge, in one made the lowest empty state another band's, and moved the d states' centre up by up to 0.4 eV and the anion's p down by up to 0.6 in the five where those were compared, while another choice of orbitals often changes a share by 10 to 60% of itself."}, "notes": ["Our DFT code projects the states on free atoms' orbitals, made orthogonal by Löwdin's method, and our own script averages over energy, so counts and shares are approximate.", "A shell's centre is the mean energy of the middle 80% of its filled states, over all its element's atoms, and its marks are the means around their 10% and 90% points. Its count includes its share of the bonds, so a formally empty shell has one too.", "What a shell has below the lowest energy that is counted, as in the 2s bands of N, O and F, is left out, so its count can be short.", "Energies are from the valence-band top, and states are counted down to −12 eV. A shell may have gaps between its marks, so its centre is a mean and needn't be a level. Weight in a distant band can pull a mark far out, and the centre too.", "The U lowers the filled states of the shell that it acts on and raises the empty ones, so these figures depend on its size.", "The shares of the highest filled and the lowest empty state are means over any states that are degenerate with them. Those within 0.3 eV can differ, since a flatter band nearby can outweigh that state.", "The rest of the states lies in shells that aren't named, such as most elements' outer s, or in no orbital, as between the atoms. Most metals' empty p shells aren't projected on, so their neighbours' counts and shares take in part of that weight.", "The remaining notes are on the crystal's structure and ground state.", "r²SCAN+U can choose the wrong magnetic order, or give one to a crystal that really has none.", "A U can give moments to a compound with one d electron that really has none, as it does the metal SrVO₃, and VO₂, whose ions really pair."], "caution": "The crystal's structure or ground state is in some doubt; see the notes after the results.", "values": {"filled_shells": {"V 3d": {"electrons_per_atom": 2.9, "centre_eV": -3.7, "lower_mark_eV": -6.2, "upper_mark_eV": -0.3}, "O 2p": {"electrons_per_atom": 4.9, "centre_eV": -4.07, "lower_mark_eV": -6.1, "upper_mark_eV": -2.1}}, "shares_within_0.3_eV_of_the_valence_band_top_percent": {"V 3d": 76, "O 2p": 22, "the rest": 2}, "shares_within_0.3_eV_of_the_conduction_band_bottom_percent": {"V 3d": 85, "O 2p": 13, "the rest": 2}, "shares_of_the_highest_filled_state_percent": {"V 3d": 73, "O 2p": 25, "the rest": 2}, "shares_of_the_lowest_empty_state_percent": {"V 3d": 90, "O 2p": 8, "the rest": 2}, "other_spins_edge_below_the_valence_band_top_eV": 1.67, "other_spins_edge_above_the_conduction_band_bottom_eV": 0.86, "top_and_bottom_have_opposite_spins": false}, "structure": {"cell": {"a": 5.208, "b": 5.362, "c": 7.161, "alpha": 81.48, "beta": 69.97, "gamma": 63.04}, "sites": [["V", "1a", 0, 0, 0], ["V", "2i", 0.2098, 0.5049, 0.6192], ["V", "2i", 0.4094, 0.0164, 0.2268], ["O", "2i", 0.0603, 0.7401, 0.8109], ["O", "2i", 0.1911, 0.1804, 0.777], ["O", "2i", 0.2229, 0.2995, 0.3925], ["O", "2i", 0.3792, 0.7168, 0.4096], ["O", "2i", 0.3921, 0.8261, 0.0184]], "relaxed_in": "r²SCAN+U (U = 1 eV on V)", "starting_structure": "a calculated one from the Alexandria database"}, "ground_state": {"method": "r²SCAN+U", "program": "our DFT code", "energy_above_hull_meV_per_atom": 51, "magnetic_order": "ferromagnetic"}, "notes_on_the_results": {"notes": ["The remaining notes are on the crystal's structure and ground state.", "The crystal lies 51 meV per atom above another structure of this formula, one from our own calculations in space group P2_1/c.", "Another structure of this formula, a measured one (COD 3000344) in space group P2_1/c, lies 42 meV per atom below the crystal.", "The electrons with a U may settle in several states, and this is the lowest that a search found in this cell."]}, "run_times": {"this_property": ["Our DFT code, r²SCAN+U single point with density of states (15 atoms, 210 k-points, 1,404-point k-mesh for the density of states, spin-polarised): 2.2 min on 16 vCPUs (AMD EPYC)."]}}